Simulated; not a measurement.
{"step": "cyclo[CH(SiI2)CHCHCHCH]* → (Cp)* + SiI2*", "abbreviations": {"Cp": "cyclopentadienyl, C5H5"}, "face": "tetragonal MoSi₂(112)", "about": "Part of a network of reactions for the thermal atomic layer deposition of MoSi2 on itself. The slab was cut from the crystal at rev-vdW-DF2's lattice (a = 3.215, c = 7.867 Å), and is 8.3 Å thick, with its lowest 57% of atoms held and Si outermost. In rev-vdW-DF2 it had the lowest surface energy of 19 endings of 9 low-index faces that aren't polar, each in its smallest cell, at chemical potentials midway between those of the film's equilibria with its two neighbouring solids. In rev-vdW-DF2's tests of this slab with Cl, CO and an adatom, a finer k-mesh than the energies' moved an energy of adsorption by up to 0.02 eV (1.8%), a wider cell (where the site was the same) by 0.03 eV (2.3%), and more held layers by 0.09 eV (7.4%), where the percentages are of those energies' mean size. Its outer atoms shift off their symmetric places, in patterns that lie within 0.02 eV a cell of one another. The film is taken to be this form of the crystal, though it may grow in another, or be amorphous.", "method": "Plane-wave PAW DFT in our DFT code. rev-vdW-DF2 made the structures and vibrations, from starts that learned potentials proposed, and r²SCAN+rVV10, optB88-vdW and RPBE are single points on those structures. optB88-vdW is close kin to rev-vdW-DF2, so their agreement shows little, and RPBE has no dispersion, so it binds large fragments too weakly. A star marks what is adsorbed. Each fragment is alone in its cell on a clean face, where a film that grows is crowded and rough. Energies are electronic, with no zero-point energy unless they say so. The slab is Mo24Si60, with its lowest 48 atoms held, in a cell of 1.24 nm² by 27.5 Å, with a dipole correction. Its k-mesh is 2×2 shifted for structures and 3×3 for energies, which are extrapolated from a Gaussian smearing of 0.2 eV. Each energy had a search for lower electronic states. rev-vdW-DF2's also tested for a magnet, and the other methods have spin only where it found one. Wavenumbers are with the slab held still, so by the reduced mass the stretch of a bond to one of its atoms is too low, by up to about half where that atom is much the lighter. Reactants and products are each at their lowest found, and apart, from runs that aren't among those timed here. Atoms count as bonded within 1.22 times the sum of their covalent radii plus 0.1 Å, and hollows of different stacking aren't told apart.", "search": "The learned potential PET-MAD began 18 scans and 40 guesses with the bonds half made, and refined the lowest, which it also tried at 24 other places. Another learned potential climbed from 32 copies of the lowest tops. DFT tried 3 of the lowest paths, and a lower one may exist. Moves between sites and conformers are taken to be faster than the step. One calculator jumped between all these structures, which is the likely cause of any warning on its trajectory's energy.", "known_errors": ["Against 15 barriers of small molecules on Ru, Rh, Ir and NiAl, derived from measurements (three are those of functionals that match molecular beams, one of them RPBE), the mean absolute error was 0.41 eV (46% of the mean size) in rev-vdW-DF2, 0.50 (55%) in r²SCAN+rVV10, 0.35 (39%) in optB88-vdW and 0.16 (18%) in RPBE. On average rev-vdW-DF2 put the 7 from the gas 0.56 eV (77%) too low, the 5 splittings on the surface 0.29 eV (31%) too low and the 3 recombinations 0.28 eV (22%) too high. In rev-vdW-DF2, 29 differences between them of over 0.2 eV (0.87 on average) were 58% off, and 86% had the right sign. So rev-vdW-DF2 missed our pass mark (0.2 eV and 25%, with differences under 50% off and 85% right in sign). RPBE met it. Trends between faces are barely tested. No measured case had a halogen, a precursor or a large ligand, or was on Mo or a silicide.", "A random 162 steps were searched again on PET-MAD alone, about three times as hard and from another seed. In rev-vdW-DF2 its top was over 0.1 eV lower (about 14% of a typical barrier) in 24, and that much higher in 11. Only 10 of the lower ones were converged saddles that lead to the products, and those were at most 0.5 eV lower.", "As a test of the program alone, VASP made r²SCAN+rVV10 single points on the same structures for 1099 steps of smaller fragments without spin. Its barriers differed from our DFT code's by a mean 0.004 eV (0.6% of their mean size), and by at most 0.03."], "outcome": "The top is a saddle that was converged on DFT's forces, with a negative curvature along its mode. DFT relaxations from its two sides gave the structures before and after it. Those could stop at 0.05 eV/Å, so either may be a shelf and no true minimum.", "top_above_the_reactants_eV": {"rev-vdW-DF2": 1.13, "r²SCAN+rVV10": 1.28, "optB88-vdW": 1.14, "RPBE": 0.98, "range": "0.30 eV, 26% of their mean size (0.15 eV without RPBE)"}, "reaction_energy_eV": {"rev-vdW-DF2": 0.59, "r²SCAN+rVV10": 0.6, "optB88-vdW": 0.54, "RPBE": 0.2, "range": "0.40 eV, 83% of their mean size (0.06 eV without RPBE)", "signs": "agree"}, "rates": {"about": "By transition-state theory, at kT/h over the highest in free energy of the top and the two sides, with no tunnelling, diffusion or count of equivalent paths. Where two fragments meet, a constant is per site, and is to be multiplied by both coverages. The adsorbate's atoms vibrate harmonically on a rigid slab, with imaginary modes and those under 50 cm⁻¹ raised to that, which understates the entropy of what is loosely bound.", "°C": [200, 300, 400], "forward": {"rev-vdW-DF2_zero_point_change_to_the_top_eV": -0.06, "rev-vdW-DF2_prefactor_over_the_top_at_300_°C_per_s": "5.0e+13", "log10_rate_constant_per_s": {"rev-vdW-DF2": [2.2, 4.3, 5.8], "r²SCAN+rVV10": [0.6, 2.9, 4.6], "optB88-vdW": [2.1, 4.2, 5.7], "RPBE": [3.8, 5.6, 6.9], "range": [3.2, 2.7, 2.3], "range_without_RPBE": [1.6, 1.4, 1.2]}}, "backward": {"rev-vdW-DF2_zero_point_change_to_the_top_eV": -0.05, "rev-vdW-DF2_prefactor_over_the_top_at_300_°C_per_s": "6.2e+12", "log10_rate_constant_per_s": {"rev-vdW-DF2": [7.6, 8.5, 9.2], "r²SCAN+rVV10": [6.0, 7.3, 8.1], "optB88-vdW": [6.9, 8.0, 8.7], "RPBE": [5.1, 6.5, 7.4], "range": [2.5, 2.0, 1.8], "range_without_RPBE": [1.6, 1.2, 1.1]}}}, "in_rev-vdW-DF2": {"apart": {"cyclo[CH(SiI2)CHCHCHCH]*": "I to 1 Si; Si to 1 Mo and 1 Si; C to 1 Si (×4)", "(Cp)*": "C to 1 Si (×3)", "SiI2*": "Si to 1 Mo and 1 Si"}, "along_the_path": {"before": {"eV_against_the_top_on_the_structures_mesh": -0.56, "parting_Si2–C4_Å": 1.93, "bonded": "I to 1 Si; Si to 1 Mo and 1 Si; C to 1 Si (×2)"}, "top": {"eV_against_the_top_on_the_structures_mesh": 0.0, "parting_Si2–C4_Å": 2.46, "bonded": "I to 1 Si; Si to 1 Mo and 2 Si; C to 1 Si (×3)"}, "after": {"eV_against_the_top_on_the_structures_mesh": -0.53, "parting_Si2–C4_Å": 3.47, "bonded": "I to 1 Si; Si to 1 Mo and 2 Si; C to 1 Si (×3)"}}, "at_the_top": {"bonds_to_the_slab_Å": {"I1–Si(s)": [2.78], "Si2–Mo(s)": [2.45], "Si2–Si(s)": [2.73, 2.89], "C6–Si(s)": [2.02], "C8–Si(s)": [1.95], "C10–Si(s)": [2.04]}, "own_bonds_Å": {"I1–Si2": 2.71, "Si2–I3": 2.56, "C4–C6": 1.5, "C6–C8": 1.55, "C8–C10": 1.55, "C4–C12": 1.38, "C10–C12": 1.47}, "bader_charge_e": -1.67, "bader_charges_e": {"I1": -0.35, "Si2": 0.63, "I3": -0.41, "C4": -0.17, "C6": -0.51, "C8": -0.55, "C10": -0.48, "C12": -0.03}, "work_function_eV": {"clean": 4.58, "with_it": 4.28}, "d_band_centre_of_the_bonded_atoms_when_clean_eV": -0.28, "largest_move_of_a_slab_atom_Å": 0.47, "wavenumbers_cm-1": "189i 26 41 49 60 83 98 122 169 237 242 264 339 358 406 588 616 666 724 779 822 855 876 933 967 981 1010 1020 1064 1142 1201 1216 1301 1437 2930 2958 2982 3032 3085", "structure_Å": "I1 0.00 0.00 2.74; Si2 -2.00 -1.21 1.38; I3 -3.99 -0.41 2.78; C4 -1.84 -3.33 2.59; H5 -1.86 -2.57 3.38; C6 -3.06 -3.93 1.97; H7 -3.99 -3.81 2.55; C8 -2.68 -5.40 1.67; H9 -3.27 -6.13 2.24; C10 -1.15 -5.51 1.94; H11 -0.85 -6.35 2.59; C12 -0.77 -4.21 2.50; H13 0.23 -3.99 2.88; Si(s) 0.25 -0.05 -0.03; Mo(s) -1.88 -1.43 -1.06; Si(s) -3.43 -3.17 0.13; Si(s) -2.86 -5.63 -0.25; Si(s) -0.35 -5.99 0.13"}}, "doubts": ["Some of these results are doubtful; see the notes after them."], "notes_on_the_results": {"doubts": ["cyclo[CH(SiI2)CHCHCHCH]* moves an atom of the slab by 0.99 Å, so it doesn't simply lie on the face as that was cut.", "(Cp)* moves an atom of the slab by 1.29 Å, so it doesn't simply lie on the face as that was cut.", "SiI2* has a pose 0.12 eV lower in rev-vdW-DF2 that counts as broken, though its Si–I distance is only 3.30 Å, so its energy depends on where a bond is taken to end."]}, "run_times": ["a search for a fragment's poses with the learned potential PET-MAD (97 atoms): 738 s on 16 vCPUs (AMD EPYC).", "a search for a step's saddles with the learned potential PET-MAD (97 atoms): 969 s on 16 vCPUs (AMD EPYC).", "rev-vdW-DF2 search for a saddle and its ends in our DFT code, with the learned potential PET-MAD choosing the steps, 2 runs (97 atoms): 537 to 624 s each on 16 vCPUs (AMD EPYC).", "rev-vdW-DF2 relaxation of a slab in our DFT code (84 atoms): 23 s on 16 vCPUs (AMD EPYC).", "rev-vdW-DF2 single point on a slab in our DFT code, with a search for lower electronic states, 3 runs (84 to 97 atoms): 18 to 278 s each on 16 vCPUs (AMD EPYC).", "r²SCAN+rVV10 single point on a slab in our DFT code, with a search for lower electronic states, 2 runs (84 to 97 atoms): 123 to 145 s each on 16 vCPUs (AMD EPYC).", "optB88-vdW single point on a slab in our DFT code, with a search for lower electronic states, 2 runs (84 to 97 atoms): 34 to 49 s each on 16 vCPUs (AMD EPYC).", "RPBE single point on a slab in our DFT code, with a search for lower electronic states, 2 runs (84 to 97 atoms): 23 to 35 s each on 16 vCPUs (AMD EPYC).", "searches for saddles and their ends with a learned potential, and not DFT (97 atoms): 28 s on one shared H100.", "rev-vdW-DF2 force constants of an adsorbate by finite differences in our DFT code, 3 runs (97 atoms): 340 to 567 s each on 16 vCPUs (AMD EPYC, Intel Xeon)."]}